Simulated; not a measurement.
{"material": "amorphous Al₅₉Sc₄₁ oxynitride with 8% N", "family": "amorphous high-κ oxides", "design": {"base": "Al", "second": "Sc", "second_percent": 41, "third": null, "third_percent": 0, "fourth": null, "fourth_percent": 0, "nitrogen": 8}, "nominal_atomic_percent": {"Al": 24.16, "N": 4.72, "O": 54.33, "Sc": 16.79}, "method": "One cell of this glass, which learned potentials quenched from the melt and DFT then relaxed. One cell's values scatter about the glass's. Springs kept the hot anions from pairing. So fast a quench leaves more disorder than a real glass has, and the composition may really crystallise or unmix. VASP then calculated the cells in r²SCAN+rVV10 at one k-point, without spin. A cell counts as relaxed if no force is over 0.15 eV/Å. A learned potential proposes how the ions follow a strain or a field, and directions in which it slides are pinned. That can leave one cell's modulus a fifth too high. The moduli are Voigt's averages, an upper bound. Neighbours are counted within 1.32 times the cation's usual distance to its three nearest anions, and their means are over the cations. The mean bond length averages each kind of bond's median. The formation energy is from the elements' crystals and molecules, whose runs had their own cutoff and k-meshes, with no correction. The electrons' responses are plain r²SCAN's. The spectrum is of independent electrons on a finer mesh, with the empty bands raised by HSE06's shift. Tauc's line is fitted where α is 30,000 to 200,000 per cm, and no gap is given where it ends well below the cells' lowest transitions. The index is at 633 nm, from ε∞ in a finite field, with that spectrum's dispersion.", "check_against_measurements": {"summary": "Against measurements on dense films and bulk glasses of oxides and oxynitrides, this method's mean error, and its root-mean-square error in a change, were: density 1% low and 5% (45 cases); Young's modulus 18% low and 21% (29 cases); index 1% high and 3% (34 cases); dielectric constant κ 3% low and 37% (76 cases); Tauc gap 13% low and 23% (31 cases, and 1 with no value). Over amorphous materials of all sorts, they were 1% high and 2% for 50 bond lengths, and 1% high and 13% for 53 coordination numbers. No formation energy or thermal conductivity was compared.", "properties": {"density": {"bar": "met", "least_change_taken_as_resolved": "12%"}, "Young's modulus": {"bar": "missed, with an error in a change of 21% (23% among films), against a bar of 11% and 64% for predicting no change", "least_change_taken_as_resolved": "26%"}, "refractive index": {"bar": "missed, with an error in a change of 4.1% among films, against a bar of 3.5% and 19% for predicting no change", "least_change_taken_as_resolved": "7%"}, "dielectric constant κ": {"bar": "missed, with an error in a change of 37% (45% among films), against a bar of 15% and 90% for predicting no change", "least_change_taken_as_resolved": "57%"}, "Tauc gap": {"bar": "missed, with an error in a change of 23%, against a bar of 9% and 39% for predicting no change", "least_change_taken_as_resolved": "26%"}, "mean bond length": {"bar": "missed, with an error in a change of 2.7% among films, against a bar of 2% and 22% for predicting no change", "least_change_taken_as_resolved": "4%"}, "mean coordination number": {"bar": "missed, with an error in a change of 13% (15% among films), against a bar of 10% and 69% for predicting no change", "least_change_taken_as_resolved": "17%"}}}, "atoms_in_the_cell": {"Al": 24, "N": 5, "O": 54, "Sc": 17}, "density_g_per_cm3": 3.414, "youngs_modulus_gpa": 150.252, "mean_coordination": 5.098, "mean_bond_length_angstrom": 1.958, "formation_energy_ev_per_atom": -3.293, "static_dielectric_constant": 13.912, "refractive_index": 1.897, "tauc_gap_ev": 4.955, "bulk_modulus_gpa": 129.507, "shear_modulus_gpa": 57.496, "electronic_dielectric_constant": 3.501, "hse06_gap_between_levels_at_gamma_ev": 4.786, "failures": [], "structure_from_the_learned_potential": {"cubic_cell_side_angstrom": 10.445, "positions_angstrom": {"Al": [[9.607, 2.22, 4.203], [6.436, 4.494, 2.567], [2.778, 9.648, 6.543], [7.274, 0.536, 10.438], [5.904, 10.166, 8.071], [0.869, 4.771, 3.289], [0.748, 7.93, 7.284], [3.289, 1.173, 8.121], [9.45, 8.383, 10.043], [7.344, 1.161, 5.671], [8.058, 3.71, 10.193], [5.633, 2.406, 8.363], [2.208, 2.197, 0.357], [5.783, 5.07, 10.076], [0.327, 0.597, 6.413], [0.803, 5.357, 6.319], [3.966, 3.637, 2.821], [2.791, 4.768, 0.683], [8.015, 4.518, 5.146], [2.782, 9.338, 3.375], [6.58, 7.755, 9.578], [7.128, 8.929, 2.016], [2.713, 4.049, 8.402], [9.674, 2.499, 1.514]], "N": [[2.664, 0.733, 9.77], [1.775, 3.779, 9.945], [0.136, 6.417, 3.06], [3.012, 7.542, 3.074], [3.943, 2.837, 7.815]], "O": [[10.282, 3.377, 3.061], [2.418, 4.727, 2.445], [3.547, 2.337, 3.965], [6.677, 7.573, 0.895], [5.989, 6.269, 8.824], [3.509, 9.624, 4.94], [0.327, 2.103, 5.476], [9.27, 7.645, 6.271], [8.224, 2.03, 0.334], [3.57, 2.975, 1.188], [7.027, 4.834, 0.904], [1.385, 6.945, 5.758], [4.272, 10.344, 7.368], [8.982, 4.29, 8.694], [2.411, 8.423, 7.869], [8.709, 8.428, 2.901], [1.882, 6.295, 0.103], [9.56, 4.794, 6.005], [8.183, 7.665, 8.86], [5.909, 8.346, 3.221], [1.612, 4.606, 4.868], [4.048, 4.543, 5.548], [7.044, 5.271, 6.369], [6.549, 1.542, 7.159], [9.676, 6.811, 0.367], [10.287, 9.0, 8.538], [4.566, 7.154, 5.783], [4.336, 5.611, 0.385], [10.308, 1.274, 8.065], [6.434, 3.651, 9.27], [9.522, 4.143, 0.769], [6.218, 0.003, 1.429], [0.575, 1.489, 0.878], [4.903, 5.285, 2.969], [5.576, 1.023, 9.53], [7.78, 5.088, 3.511], [1.345, 3.894, 7.247], [8.465, 9.616, 0.644], [9.15, 1.232, 2.828], [7.573, 10.211, 8.851], [0.975, 9.33, 3.272], [0.512, 9.091, 0.557], [0.865, 9.374, 6.065], [6.249, 0.397, 4.549], [3.509, 8.287, 0.591], [6.606, 9.118, 6.726], [5.248, 8.835, 9.238], [3.581, 0.013, 2.258], [5.765, 2.918, 2.717], [3.416, 5.638, 8.152], [0.269, 6.254, 7.948], [2.132, 0.922, 6.78], [8.113, 2.728, 5.089], [8.925, 0.303, 5.918]], "Sc": [[8.827, 6.344, 2.099], [0.732, 0.166, 9.611], [8.5, 9.275, 7.308], [3.157, 6.206, 4.641], [2.78, 2.965, 5.666], [5.114, 1.085, 3.107], [8.544, 6.11, 7.497], [0.214, 5.244, 9.843], [5.454, 8.878, 5.102], [5.069, 5.597, 6.857], [10.383, 7.947, 4.497], [3.452, 7.339, 9.251], [1.488, 7.533, 1.623], [4.253, 10.148, 0.329], [9.934, 3.052, 7.333], [9.941, 10.0, 2.1], [4.686, 7.162, 2.008]]}}, "structure_relaxed_by_dft": {"cubic_cell_side_angstrom": 10.45, "positions_angstrom": {"Al": [[9.614, 2.227, 4.196], [6.448, 4.488, 2.556], [2.77, 9.653, 6.552], [7.274, 0.535, 0.002], [5.904, 10.167, 8.079], [0.882, 4.77, 3.292], [0.733, 7.935, 7.28], [3.292, 1.175, 8.122], [9.45, 8.392, 10.048], [7.351, 1.168, 5.671], [8.061, 3.715, 10.194], [5.642, 2.402, 8.368], [2.211, 2.199, 0.363], [5.783, 5.069, 10.068], [0.322, 0.601, 6.409], [0.801, 5.36, 6.323], [3.974, 3.642, 2.827], [2.8, 4.765, 0.686], [8.021, 4.52, 5.143], [2.781, 9.347, 3.386], [6.583, 7.752, 9.582], [7.139, 8.931, 2.022], [2.715, 4.051, 8.406], [9.674, 2.503, 1.514]], "N": [[2.67, 0.736, 9.776], [1.774, 3.779, 9.948], [0.146, 6.423, 3.062], [3.018, 7.546, 3.081], [3.951, 2.841, 7.816]], "O": [[10.293, 3.382, 3.057], [2.431, 4.733, 2.45], [3.543, 2.34, 3.967], [6.677, 7.576, 0.898], [5.999, 6.268, 8.816], [3.505, 9.632, 4.948], [0.326, 2.107, 5.475], [9.283, 7.653, 6.284], [8.23, 2.032, 0.334], [3.573, 2.981, 1.192], [7.028, 4.832, 0.892], [1.379, 6.95, 5.76], [4.27, 10.344, 7.377], [8.992, 4.295, 8.704], [2.398, 8.429, 7.877], [8.718, 8.435, 2.91], [1.885, 6.292, 0.108], [9.564, 4.794, 6.007], [8.191, 7.656, 8.872], [5.909, 8.362, 3.223], [1.612, 4.609, 4.876], [4.058, 4.548, 5.536], [7.054, 5.278, 6.368], [6.552, 1.524, 7.167], [9.696, 6.826, 0.369], [10.281, 9.001, 8.54], [4.565, 7.16, 5.788], [4.335, 5.617, 0.368], [10.298, 1.274, 8.061], [6.445, 3.654, 9.263], [9.52, 4.153, 0.775], [6.226, 10.446, 1.432], [0.571, 1.493, 0.869], [4.917, 5.286, 2.953], [5.584, 1.019, 9.537], [7.788, 5.087, 3.505], [1.348, 3.899, 7.252], [8.467, 9.609, 0.652], [9.149, 1.239, 2.822], [7.572, 10.194, 8.871], [0.979, 9.326, 3.264], [0.506, 9.105, 0.546], [0.859, 9.384, 6.067], [6.248, 0.4, 4.558], [3.494, 8.284, 0.598], [6.606, 9.116, 6.738], [5.245, 8.829, 9.249], [3.588, 0.0, 2.262], [5.775, 2.915, 2.725], [3.415, 5.638, 8.15], [0.267, 6.254, 7.949], [2.12, 0.919, 6.802], [8.116, 2.731, 5.088], [8.924, 0.303, 5.918]], "Sc": [[8.841, 6.342, 2.095], [0.734, 0.169, 9.602], [8.499, 9.286, 7.316], [3.143, 6.224, 4.652], [2.787, 2.976, 5.669], [5.112, 1.082, 3.113], [8.547, 6.113, 7.506], [0.214, 5.252, 9.852], [5.453, 8.881, 5.113], [5.074, 5.595, 6.852], [10.37, 7.958, 4.488], [3.442, 7.337, 9.26], [1.493, 7.548, 1.614], [4.252, 10.141, 0.333], [9.946, 3.06, 7.336], [9.952, 10.012, 2.095], [4.697, 7.164, 2.012]]}}, "run_times": ["melt and quench on the learned potential PET-MAD-S 1.6 (with VASP's single points, to correct its pressure), 6 runs (98 to 100 atoms): 3,617 to 15,554 s each on 4 vCPUs (AMD EPYC, Intel Xeon).", "r²SCAN+rVV10 relaxation in VASP, 6 runs (98 to 100 atoms): 293 to 746 s each on 16 vCPUs (AMD EPYC, Intel Xeon).", "r²SCAN response to a field in VASP, 4 runs (98 to 100 atoms): 1,163 to 2,243 s each on 16 vCPUs (AMD EPYC, Intel Xeon).", "r²SCAN+rVV10 force constants in VASP, 4 runs (98 to 100 atoms): 556 to 1,185 s each on 16 vCPUs (AMD EPYC, Intel Xeon).", "r²SCAN+rVV10 elastic constants in VASP, 6 runs (98 to 100 atoms): 806 to 2,396 s each on 16 vCPUs (AMD EPYC, Intel Xeon).", "HSE06 levels in VASP, 4 runs (98 to 100 atoms): 118 to 277 s each on 16 vCPUs (AMD EPYC, Intel Xeon).", "r²SCAN optical spectrum in VASP, 4 runs (98 to 100 atoms): 674 to 875 s each on 16 vCPUs (AMD EPYC, Intel Xeon)."]}